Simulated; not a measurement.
{"formula": "Mg7(HAsO4)4(AsO4)2", "space_group": "P-1", "property": "refractive index and optical absorption", "method": {"name": "r²SCAN by independent particles, moved to HSE06's gap, without excitons, local fields, phonons or spin–orbit coupling", "program": "dft", "known_error": "In our tests on 54 crystals with direct gaps over 1.2 eV, it missed the refractive index measured below the gap by 3% on average, while Abbe numbers were about a quarter too high, and absorption near the edge was often only half the measured."}, "notes": ["The remaining notes are on the crystal's structure and ground state.", "The gap in r²SCAN is typically 20 to 30% too narrow, by our tests."], "values": {"refractive_index_at_long_wavelengths": 1.66, "electronic_permittivity": 2.77, "refractive_index_at_589_nm": 1.68, "refractive_index_at_589_nm_by_polarisation": {"at 30° from a": 1.66, "at 38° from c": 1.68, "at 40° from b": 1.7}, "birefringence_at_long_wavelengths": 0.032, "birefringence_at_589_nm": 0.033, "abbe_number": 60, "onset_of_direct_absorption_at_1_per_μm_eV": 6.05, "onset_above_band_gap_eV": 0.43, "onset_of_direct_absorption_at_10_per_μm_eV": 6.8, "direct_absorption_at_589_nm_per_μm": 0, "efficiency_of_an_ideal_solar_cell_0.5_μm_thick_by_direct_absorption_percent": 0.0}, "structure": {"cell": {"a": 6.654, "b": 8.034, "c": 9.745, "alpha": 104.77, "beta": 107.96, "gamma": 101.11}, "sites": [["Mg", "1a", 0, 0, 0], ["Mg", "2i", 0.0557, 0.7096, 0.5146], ["Mg", "2i", 0.2758, 0.8059, 0.2865], ["Mg", "2i", 0.3822, 0.4598, 0.1104], ["H", "2i", 0.174, 0.8759, 0.8033], ["H", "2i", 0.3592, 0.4148, 0.5677], ["As", "2i", 0.0912, 0.5803, 0.8292], ["As", "2i", 0.2292, 0.1544, 0.7802], ["As", "2i", 0.4076, 0.2318, 0.3709], ["O", "2i", 0.0075, 0.185, 0.6604], ["O", "2i", 0.0595, 0.5431, 0.6448], ["O", "2i", 0.1161, 0.8001, 0.9082], ["O", "2i", 0.1323, 0.5465, 0.1591], ["O", "2i", 0.1975, 0.9247, 0.7176], ["O", "2i", 0.2202, 0.192, 0.9566], ["O", "2i", 0.2516, 0.0352, 0.233], ["O", "2i", 0.2586, 0.2988, 0.4833], ["O", "2i", 0.3193, 0.5286, 0.916], ["O", "2i", 0.3689, 0.7889, 0.5027], ["O", "2i", 0.4673, 0.2517, 0.77], ["O", "2i", 0.4723, 0.3976, 0.305]], "relaxed_in": "r²SCAN", "starting_structure": "a measured one from the Crystallography Open Database"}, "ground_state": {"method": "r²SCAN", "program": "dft", "energy_above_hull_meV_per_atom": 0, "magnetic_order": "none"}, "notes_on_the_results": {"notes": ["Every transition is moved up by 1.23 eV, which makes the least direct gap 5.78 eV, as in HSE06. The band gap in HSE06 is 5.63 eV, and without phonons nothing is absorbed between the two.", "The transition across r²SCAN's least direct gap, at Γ, is weak: its Kane energy 2|p|²/m is 0.62 eV, as a mean over polarisations. That is summed over the 2 transitions within about 0.03 eV of the lowest. The first transition at that point whose mean Kane energy is 1 eV or more lies 0.38 eV higher.", "Some polarisation reaches 1 per μm at 5.83 eV, and at 6.27 eV all of them do, a spread of 0.44 eV. The first polarisation lies at 61° from a and the last at 36° from a, 73° apart.", "Up to 13 eV, the mean ε₂, smoothed by 0.1 eV, has peaks of 1.6 at 8.6 eV and 3.4 at 11.5 eV.", "The onsets share the error of HSE06's gap. In our tests on crystals other than halides to which it gave 4 to 6 eV, HSE06 missed 14 measured band gaps by 0.4 eV on average, nearly always too narrow, and 28 edges of absorption by as much, either way."]}, "run_times": {"this_property": ["HSE06 single point with band energies (41 atoms, 12 k-points, bands at 6 k-points): 32 s on 16 vCPUs (AMD EPYC).", "r²SCAN single point with independent-particle optics (41 atoms, 45 k-points, 260 bands, k·p interpolation between the k-points): 53 s on 16 vCPUs (AMD EPYC).", "r²SCAN single point with independent-particle optics (41 atoms, 45 k-points, 1 k-point for the optics, 70 empty bands): 21 s on 16 vCPUs (AMD EPYC).", "Together these used 28 vCPU-minutes."]}}